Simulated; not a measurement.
{"formula": "ReCO4N3H6", "space_group": "P-1", "property": "effective masses", "method": {"name": "r²SCAN+rVV10 without spin–orbit coupling or phonons, as the bare bands' conductivity masses, averaged over each edge's carriers at 300 K", "program": "The DFT code and BoltzTraP2 26.3.1"}, "notes": ["A carrier's mass is the harmonic mean over directions.", "The distance to the next band is the least at one k-point, among the states within 0.1 eV of the edge.", "Values are capped at 50 mₑ. A heavier mass is only rough, and the interpolation's noise can make it far too light.", "Coordinates of k are in the reciprocal axes of the conventional cell.", "The remaining notes are on the crystal's structure and ground state.", "In a crystal of molecules, the gap in r²SCAN+rVV10 was typically 35 to 45% narrower than by G₀W₀ in our tests."], "values": {"electron_mass_mₑ": 8.9, "electron_masses_by_direction_mₑ": {"at 7° from a": 3.5, "at 17° from b": 27, "at 5° from the normal to the ab plane": "over 50"}, "electron_density_of_states_mass_mₑ": 10, "effective_density_of_conduction_states_at_300_K_per_cm3": 8.5e+20, "conduction_bottom_at": "zone-boundary point k = (0.5, 0, −0.5)", "distance_to_the_next_conduction_band_eV": 0.02, "hole_mass_mₑ": 5.7, "hole_masses_by_direction_mₑ": {"at 22° from [110]": 3.8, "at 18° from the normal to the bc plane": 5.8, "at 9° from c": 11}, "hole_density_of_states_mass_mₑ": 7.9, "effective_density_of_valence_states_at_300_K_per_cm3": 5.6e+20, "valence_top_at": "zone-boundary point k = (0.5, 0.5, 0.5)", "distance_to_the_next_valence_band_eV": 0.0}, "structure": {"cell": {"a": 4.854, "b": 7.665, "c": 8.421, "alpha": 73.88, "beta": 88.98, "gamma": 80.75}, "sites": [["Re", "2i", 0.0039, 0.2564, 0.1825], ["C", "2i", 0.4508, 0.7528, 0.3225], ["O", "2i", 0.0655, 0.9649, 0.7351], ["O", "2i", 0.1242, 0.6595, 0.0195], ["O", "2i", 0.1394, 0.6067, 0.6946], ["O", "2i", 0.3617, 0.2455, 0.1845], ["N", "2i", 0.2729, 0.6337, 0.3553], ["N", "2i", 0.4509, 0.1921, 0.556], ["N", "2i", 0.467, 0.1816, 0.8314], ["H", "2i", 0.1764, 0.6088, 0.2603], ["H", "2i", 0.1912, 0.6043, 0.4694], ["H", "2i", 0.309, 0.1054, 0.5829], ["H", "2i", 0.3089, 0.1078, 0.8482], ["H", "2i", 0.4832, 0.7622, 0.0798], ["H", "2i", 0.4968, 0.7547, 0.5622]], "relaxed_in": "r²SCAN+rVV10", "starting_structure": "a measured one from the Crystallography Open Database"}, "ground_state": {"method": "r²SCAN+rVV10", "program": "dft", "energy_above_hull_meV_per_atom": 21, "magnetic_order": "none"}, "notes_on_the_results": {"notes": ["Electrons, whose edge lies at the zone-boundary point k = (0.5, 0, −0.5): 3.54 mₑ at 7° from a, 27.3 at 17° from b and 58 at 5° from the normal to the ab plane, with a harmonic mean of 8.93. Their density-of-states mass, with all bands and valleys, is 10.5 mₑ. At the edge's own wavevector, the next band lies 0.10 eV higher. Among the states within 0.1 eV of the edge, that vertical distance falls to about 0.02 eV."], "on_the_method": {"known_error": "We have no test on crystals of molecules or on bands as narrow as its electrons' and holes', whose masses depend strongly on the functional, and whose real carriers often hop as small polarons."}}, "run_times": {"this_property": ["r²SCAN+rVV10 single point with band energies, 5 runs (30 atoms, 36 k-points): from 6 s (bands at 1 k-point) to 32 s (bands at 320 k-points) on 16 vCPUs (AMD EPYC), summing to 81 s.", "BoltzTraP2, band interpolation and Boltzmann transport (30 atoms, 8 bands, 359 irreducible k-points): 4 s on 4 vCPUs (Intel Xeon).", "Together these used 22 vCPU-minutes."]}}